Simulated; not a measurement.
{"title": "Dissociative adsorption, on a free monolayer of MoS₂, with one top S in 16 missing: Hf(NMe₂)₄ dissociates at its bond to NMe₂", "sort": "dissociative adsorption", "process": "Steps of this sort occur in chemical vapour and atomic layer deposition. These molecules and this surface are one of many combinations that were calculated for comparison, and need not be a working process.", "equation": "Hf(NMe₂)₄ → Hf(NMe₂)₃* + NMe₂*", "notation": "A star marks what is bound to the surface. NMe₂ is dimethylamido.", "surface": "a free monolayer of MoS₂, with one top S in 16 missing", "molecules": ["Hf(NMe₂)₄, tetrakis(dimethylamido)hafnium (TDMAH)"], "series": [{"series": "on several surfaces: Hf(NMe₂)₄ dissociates at its bond to NMe₂", "what_changes": "the surface", "here": "a free monolayer of MoS₂, with one top S in 16 missing"}, {"series": "on a free monolayer of MoS₂, with one top S in 16 missing: HfL₄ dissociates at its bond to L", "what_changes": "the ligand L", "here": "NMe₂"}], "method": {"slab": "The sheet has the bulk crystal's lattice, and one atom is held so that it can't drift. The cell has r²SCAN+rVV10's own lattice constants. For this record DFT relaxed all but the 1 held atoms of the slab's 47 (Mo₁₆S₃₁), in a periodic cell of 12.69 by 12.69 Å at 120° (1.40 nm²) that is 22.5 Å high. Any DFT that went into making the slab beforehand, as for its lattice constants, was done in our DFT code, another plane-wave PAW code.", "dft": "Plane-wave PAW DFT in VASP 6.6.1, with a cutoff of 500 eV, a 2×2 mesh of k-points shifted from Γ by 0.5 and 0.5 of a step, Gaussian smearing of 0.01 eV and a dipole correction. Each gas is one molecule in a box, at the same cutoff. The PAW datasets are VASP's C_GW_new, H_GW, Hf_sv_GW, Mo_sv_GW, N_GW_new and S_h, whose projectors are applied in real space on slabs. Structures were converged on r²SCAN+rVV10's own forces, to 0.03 eV/Å unless a doubt says otherwise, by our optimiser, in which a learned potential only chooses the next point. Each energy is then a single point from a fresh start, with its total moment held at a whole number. Where a closed shell on a slab had orbitals that polarise easily, or a narrow gap, a start with opposed moments was tried too, and a triplet if that won, if the gap was narrow or, in r²SCAN+rVV10, if one atom had filled and empty levels close together. A molecule with a small gap was tried at other total moments. Other methods began from r²SCAN+rVV10's moments, and on a slab kept an open shell's total. The lowest state is given, and that search can miss a lower one. The values in HSE06-D3(BJ), rev-vdW-DF2 and RPBE are such single points on r²SCAN+rVV10's structures, and not those methods' own minima or saddles. RPBE has no dispersion term, so can put a state that dispersion binds, as it does a large adsorbed molecule, far too high. Short launches in RPBE start each run, seed its spins, and print the charges of r²SCAN+rVV10's orbitals, which they then hold still. Their energies and forces, of which VASP can warn, aren't used.", "search": "Paths were searched with the potential PET-MAD (PET-MAD-S 1.6, learned from r²SCAN without spin), with D3(BJ) added. From 6 choices of reacting atoms it relaxed 220 poses with the bonds half made, tried to climb from 38 of them to saddles, and drove the bonds from 20 other starts, and found 19 paths, repeats included. The choices were of these sorts: with the molecule's Hf brought to an S atom bonded to three Mo, and its N to a Mo atom bonded to five S; with the molecule's Hf brought to an S atom bonded to three Mo, and its N to a Mo atom bonded to five S, across the bond between those. A second learned potential made 179 further searches for saddles and relaxed 200 poses of the adsorbed gas. 2 of the lowest paths were then tried in DFT. A path, or another reaction altogether, may exist."}, "known_errors": ["This sort of step missed our check against measurements. Against 2 measured activation energies of water's and methanol's sticking on Si(001), with zero-point terms added, r²SCAN+rVV10 was off by 0.45 eV on average (123% of their mean size), and too low in each. On the same structures the error was 0.27 eV (74%) in HSE06-D3(BJ), 0.33 eV (92%) in rev-vdW-DF2, 0.15 eV (40%) in RPBE. An apparent activation energy of sticking is only a rough measure of the saddle's energy from the gas. No precursor was checked. These checks, and any counts of repeated searches, are from calculations in our DFT code, another code. On our DFT code's structures for 81 cases, VASP's barriers and energies differed from that code's by a mean 0.016 eV in r²SCAN+rVV10 (1.4% of their mean size), by 0.009 eV or less in HSE06-D3(BJ) and RPBE (under 1%), and by 0.031 eV in rev-vdW-DF2 (3%). In the 38 quickest of 64 cases that were repeated whole, r²SCAN+rVV10's values differed by a median 0.013 eV (1%). But three of those searches ended with another path or site, and had values up to fourfold, or 1.5 eV, apart.", "In 97 random steps of this kind, searched with one potential, a second search with twice the tries found a path more than 0.1 eV lower, or one with no barrier, in 16, where barriers averaged 0.9 eV. Three slower ones hadn't ended, and neither search can find a mechanism that wasn't among its routes.", "In our DFT code, a finer k-mesh moved barriers and reaction energies by under 0.01 eV on average (under 1%), and by 0.17 eV at most.", "Energies are electronic ones, extrapolated to no smearing, with no zero-point, thermal or entropy terms and no spin–orbit coupling. They hold for this slab and coverage, and the slab's size wasn't varied for this case."], "reacting_bonds": {"where_the_product's_search_began": "with the molecule's Hf brought to an S atom bonded to three Mo, and its N to a Mo atom bonded to five S", "bonds_to_form": ["Hf48–S37", "N50–Mo20"], "bonds_to_break": ["Hf48–N50"]}, "outcome": "No path for this step was found, so the barrier is unknown. One search ended thus: “The search hadn't ended after 204 DFT calculations.” The product is the lowest that a separate search with the potential found, relaxed by DFT.", "values": [{"quantity": "barrier", "definition": "No path was found.", "eV": null}, {"quantity": "adsorption energy", "definition": "The energy of the adsorbed complex less that of the reactants apart. It's negative where the gas binds, before it reacts. Only places near the reacting sites were searched.", "eV": {"r²SCAN+rVV10": -0.86, "HSE06-D3(BJ)": -1.18, "rev-vdW-DF2": -0.85, "RPBE": 0.75}, "agreement": "The slab's 3 methods with dispersion agree on the sign, and span 0.33 eV, or 38% of r²SCAN+rVV10's value. RPBE, without dispersion, has the opposite sign to r²SCAN+rVV10."}, {"quantity": "reaction energy", "definition": "The energy of the surface after the step less that of the reactants apart. It's negative where the step releases energy.", "eV": {"r²SCAN+rVV10": 0.56, "HSE06-D3(BJ)": -0.14, "rev-vdW-DF2": 0.55, "RPBE": 3.79}, "agreement": "The slab's 3 methods with dispersion disagree on the sign, and span 0.70 eV, or 125% of r²SCAN+rVV10's value. RPBE, without dispersion, has the same sign as r²SCAN+rVV10."}], "notes": ["HSE06-D3(BJ)'s values, and any that build on them, are less sure for the adsorbed complex, where r²SCAN+rVV10's gap is under 0.3 eV, since exact exchange on so few k-points can open a false gap.", "HSE06-D3(BJ)'s exact exchange is on VASP's coarser grid (PRECFOCK = Fast). "], "states": {"about": "All of these are r²SCAN+rVV10's, unless a key names another method. An atom's number is its place in the cell, and a bonded neighbour is any atom within about 1.3 times the sum of the covalent radii, which at a saddle can be a mere contact. Energies count from the surface before the step, with any arriving gas far away. A slab's gap and edges are those of the whole thin slab at its k-points, surface states and underside included, so they aren't the material's own. Those points omit Γ, so they can overstate even the slab's gap, and serve only to compare states. Where a molecule has no bound empty level, its LUMO is a state of its box. The dipole is the whole cell's, and is positive where its positive end is on top. Bader's charges are from VASP's smooth valence density, in basins that critic2 found, and in tests lay up to 0.23 e from those of our DFT code (about 6% of Si's, and 10% of H's). ", "in_order": [{"state": "the surface before the step", "is": "a minimum", "bonded_neighbours_Å": {"Mo20": "S16 2.37, S1 2.39, S4 2.39, S33 2.39, S36 2.39", "S37": "Mo21 2.40, Mo24 2.40, Mo25 2.41"}, "bader_charges_e": {"Mo20": 1.13, "S37": -0.65}, "gap_eV": {"r²SCAN+rVV10": 1.22, "HSE06-D3(BJ)": 1.68}, "band_edges_from_the_vacuum_eV": {"r²SCAN+rVV10": {"highest_filled": -6.06, "lowest_empty": -4.84}, "HSE06-D3(BJ)": {"highest_filled": -6.29, "lowest_empty": -4.61}}, "dipole_e_Å": 0.0}, {"state": "the arriving gas", "is": "a molecule of HfC₈H₂₄N₄", "lengths_Å": {"Hf48–N50": 2.04}, "bonded_neighbours_Å": {"Hf48": "N59 2.03, N77 2.03, N68 2.04, N50 2.04", "N50": "C51 1.45, C49 1.45, Hf48 2.04"}, "bader_charges_e": {"Hf48": 2.32, "N50": -1.31}, "homo_lumo_gap_eV": {"r²SCAN+rVV10": 4.39, "HSE06-D3(BJ)": 4.76}}, {"state": "the adsorbed complex", "is": "a minimum off the path, the lowest that was found with the gas whole, which may lie at another site", "energy_eV": -0.86, "lengths_Å": {"Hf48–N50": 2.05, "Hf48–S36": 3.93, "H65–S37": 2.76}, "bonded_neighbours_Å": {"S36": "Mo19 2.39, Mo20 2.39, Mo24 2.43", "S37": "Mo24 2.40, Mo21 2.40, Mo25 2.41", "Hf48": "N59 2.03, N77 2.04, N68 2.05, N50 2.05", "N50": "C51 1.44, C49 1.45, Hf48 2.05", "H65": "C60 1.10"}, "bader_charges_e": {"S36": -0.67, "S37": -0.64, "Hf48": 2.32, "N50": -1.29, "H65": 0.0, "sum over the atoms from the gas": 0.09}, "gap_eV": {"r²SCAN+rVV10": 0.07, "HSE06-D3(BJ)": 0.65}, "dipole_e_Å": 0.27}, {"state": "the surface after the step", "is": "a minimum", "energy_eV": 0.56, "lengths_Å": {"Hf48–S37": 2.89, "N50–Mo20": 2.4, "Hf48–N50": 5.11}, "bonded_neighbours_Å": {"Mo20": "S33 2.37, S16 2.38, S36 2.40, S1 2.45, S4 2.46, N50 2.40", "S37": "Mo24 2.40, Mo25 2.41, Mo21 2.42, Hf48 2.89", "Hf48": "N59 2.02, N68 2.03, N77 2.04, S40 2.81, S36 2.83, S37 2.89", "N50": "C51 1.46, C49 1.50, Mo32 2.40, Mo20 2.40"}, "bader_charges_e": {"Mo20": 1.28, "S37": -0.81, "Hf48": 2.28, "N50": -1.13, "sum over the atoms from the gas": 0.37}, "gap_eV": {"r²SCAN+rVV10": 0.76, "HSE06-D3(BJ)": 1.16}, "band_edges_from_the_vacuum_eV": {"r²SCAN+rVV10": {"highest_filled": -4.08, "lowest_empty": -3.33}, "HSE06-D3(BJ)": {"highest_filled": -4.38, "lowest_empty": -3.22}}, "dipole_e_Å": 0.89, "other_bonds_since_the_reactants": "Mo32–N50, S36–Hf48 and S40–Hf48 formed"}]}, "structures": {"about": "Positions in Å of the reacting groups and the atoms that hold them, with the vacuum along +z. The slab is periodic in its plane, so two bonded atoms may be printed a cell apart. The minima and saddles are r²SCAN+rVV10's.", "the surface before the step": "S1 -4.76 11.91 6.05; S4 -3.20 9.20 6.05; S16 -6.36 9.18 6.00; Mo20 -4.82 10.07 7.57; Mo21 -3.19 12.83 7.64; Mo24 -1.61 10.10 7.65; Mo25 -0.01 12.84 7.66; Mo32 -7.90 10.07 7.57; S33 -4.82 11.85 9.16; S36 -3.27 9.17 9.16; S37 -1.61 11.92 9.21; S40 -0.02 9.17 9.20", "the surface after the step": "S1 -4.76 11.91 6.05; S4 -3.25 9.30 6.11; S16 -6.32 9.30 6.12; Mo20 -4.84 10.17 7.77; Mo21 -3.12 12.93 7.48; Mo24 -1.58 10.16 7.59; Mo25 0.04 12.89 7.48; Mo32 -7.81 10.17 7.76; S33 -4.66 12.15 9.07; S36 -3.18 9.20 9.20; S37 -1.55 12.04 9.08; S40 0.05 9.22 9.11; Hf48 -1.50 10.15 11.27; C49 -6.33 10.87 10.81; N50 -6.34 9.94 9.64; C51 -6.36 8.70 10.41; H52 -7.20 10.66 11.44; H53 -5.42 10.68 11.39; H54 -6.35 11.93 10.59; H55 -5.51 8.66 11.10; H56 -6.31 7.84 9.78; H57 -7.28 8.63 11.00; C58 -2.76 7.55 12.21; N59 -1.52 8.30 12.08; C60 -0.40 7.49 12.53; H61 -2.95 7.29 13.26; H62 -3.62 8.14 11.86; H63 -2.73 6.62 11.63; H64 0.54 8.03 12.45; H65 -0.32 6.57 11.93; H66 -0.53 7.19 13.58; C67 0.24 12.38 12.45; N68 0.21 11.03 11.91; C69 1.53 10.42 12.04; H70 -0.72 12.87 12.33; H71 1.00 12.98 11.93; H72 0.49 12.37 13.52; H73 1.59 9.48 11.50; H74 2.30 11.08 11.62; H75 1.78 10.23 13.09; C76 -3.57 10.60 13.51; N77 -2.91 11.16 12.33; C78 -3.25 12.57 12.21; H79 -3.28 9.57 13.67; H80 -3.30 11.18 14.41; H81 -4.67 10.65 13.42; H82 -2.78 13.03 11.34; H83 -4.34 12.71 12.10; H84 -2.94 13.13 13.11"}, "run_times": ["search for the step's paths with the learned potential PET-MAD and D3(BJ) (84 atoms): 5,780 s on 16 vCPUs (AMD EPYC).", "first guesses at the step's saddles with the learned potential PET-MAD and D3(BJ) (84 atoms): 568 s on 16 vCPUs (AMD EPYC).", "searches for saddles and their ends with a learned potential, and not DFT, 3 runs (84 atoms): 24 to 352 s each on one shared H100.", "turning groups about their bonds, with no energies: 3 s on 4 vCPUs (AMD EPYC).", "relaxations with a learned potential, and not DFT, 2 runs (84 atoms): 22 to 24 s each on one shared H100.", "checks of the proposed structures with the learned potential PET-MAD and D3(BJ), 2 runs (84 atoms): 35 to 200 s each on 8 vCPUs (AMD EPYC, Intel Xeon).", "r²SCAN+rVV10 relaxation in VASP, with the learned potential PET-MAD choosing the steps, 9 runs (47 to 84 atoms): 422 to 5,089 s each on 32 vCPUs (AMD EPYC, Intel Xeon).", "r²SCAN+rVV10 single point in VASP, after a rough start in RPBE, 9 runs (47 to 84 atoms): 1,738 to 8,266 s each on 32 vCPUs (AMD EPYC, Intel Xeon).", "r²SCAN+rVV10 relaxation of a molecule in VASP, with the learned potential PET-MAD choosing the steps, 3 runs (37 atoms): 3,322 to 5,368 s each on 8 vCPUs (AMD EPYC).", "r²SCAN+rVV10 single point of a molecule in VASP, after a rough start in RPBE (37 atoms): 331 s on 8 vCPUs (AMD EPYC).", "r²SCAN+rVV10 search for saddles and their ends in VASP, with the learned potential PET-MAD choosing the steps (84 atoms): 86,911 s on 32 vCPUs (Intel Xeon).", "search for the lowest product with the learned potential PET-MAD and D3(BJ) (84 atoms): 591 s on 16 vCPUs (AMD EPYC).", "rev-vdW-DF2 single point of a molecule in VASP, after a rough start in RPBE (37 atoms): 6,854 s on 8 vCPUs (Intel Xeon).", "RPBE single point of a molecule in VASP, after a rough start in RPBE (37 atoms): 2,808 s on 8 vCPUs (Intel Xeon).", "HSE06-D3(BJ) single point of a molecule in VASP, after a rough start in RPBE (37 atoms): 246 s on 8 vCPUs (AMD EPYC).", "rev-vdW-DF2 single point in VASP, after a rough start in RPBE, 3 runs (47 to 84 atoms): 1,144 to 6,244 s each on 16 vCPUs (AMD EPYC).", "RPBE single point in VASP, after a rough start in RPBE, 3 runs (47 to 84 atoms): 862 to 4,018 s each on 16 vCPUs (AMD EPYC, Intel Xeon).", "HSE06-D3(BJ) single point in VASP, after a rough start in RPBE, 3 runs (47 to 84 atoms): 5,954 to 28,246 s each on 32 vCPUs (AMD EPYC, Intel Xeon).", "r²SCAN+rVV10 force constants by finite differences in VASP, 3 runs (47 to 84 atoms): 7,733 to 25,255 s each on 32 vCPUs (AMD EPYC).", "r²SCAN+rVV10 force constants by finite differences in VASP (37 atoms): 6,037 s on 8 vCPUs (AMD EPYC).", "a single point in VASP, with no result as it passed its time limit: 54,004 s on 32 vCPUs (AMD EPYC)."]}